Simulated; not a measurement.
{"series": "surface segregation, as the strain changes (dopant: Al; its sublattice: cation sites; crystal: GaN; face: (0001)-2×2 with metal adatoms; cover: none)", "what_changes": "the strain", "about": "These values are gathered from the members' own records, and the series may have further members that aren't given here. A pair of members is compared in the methods that have both. The methods disagree on it if two put it in opposite orders, each by more than any stated margin, and it's otherwise too close to tell if one is within that margin. Signs are counted likewise. A percentage is null where the mean size is within the margin. Agreement between methods doesn't show that they're right.", "quantities": [{"quantity": "the segregation energy from a deep layer to the lowest site in the outermost layer of the atoms that it replaces, with any cover left in place, in eV", "methods_and_checks": ["Plane-wave PAW DFT on slabs in the DFT code, with no zero-point terms. The structures were relaxed with r²SCAN+rVV10, and any other method is a single point on those. This sort of step missed our check against measurements. Against 6 measured segregation enthalpies on Si(001) and Ge(001), r²SCAN+rVV10 was off by 0.29 eV on average (53% of their mean size), and too low in 4. On the same structures the error was 0.30 eV (53%) in HSE06-D3(BJ), 0.26 eV (47%) in rev-vdW-DF2, 0.28 eV (51%) in RPBE. Of 9 differences over 0.3 eV between those cases, r²SCAN+rVV10 had the right sign in 8, and was off by 0.39 eV (72%) on average. The references are all one laboratory's, from growth that may not have reached equilibrium, and no compound was checked. RPBE has no dispersion term, so can put a state that dispersion binds, as it does a large adsorbed molecule, far too high. The methods' agreement is therefore also counted without it. "], "members": [{"member": "strained by −3.0% in its plane", "r²SCAN+rVV10": 2.34, "HSE06-D3(BJ)": 2.35, "rev-vdW-DF2": 2.38, "RPBE": 2.4, "ωB97M-V": 2.41}, {"member": "none", "r²SCAN+rVV10": 2.21, "HSE06-D3(BJ)": 2.21, "rev-vdW-DF2": 2.26, "RPBE": 2.26}, {"member": "strained by +3.0% in its plane", "r²SCAN+rVV10": 2.09, "HSE06-D3(BJ)": 2.07, "rev-vdW-DF2": 2.14, "RPBE": 2.14}], "agreement": {"margin": 0.03, "all methods but RPBE": {"on_each_member's_sign": {"agree": 3, "disagree": 0}, "on_each_pair's_order": {"agree": 3, "disagree": 0}}, "all methods": {"on_each_member's_sign": {"agree": 3, "disagree": 0}, "on_each_pair's_order": {"agree": 3, "disagree": 0}}, "HSE06-D3(BJ) against r²SCAN+rVV10": {"on_each_member's_sign": {"agree": 3, "disagree": 0}, "on_each_pair's_order": {"agree": 3, "disagree": 0}, "mean_difference": -0.00333, "mean_absolute_difference_as_percent_of_the_mean_size": 0.5, "mean_absolute_difference_in_changes_between_members_as_percent_of_their_mean_size": 12.0}, "rev-vdW-DF2 against r²SCAN+rVV10": {"on_each_member's_sign": {"agree": 3, "disagree": 0}, "on_each_pair's_order": {"agree": 3, "disagree": 0}, "mean_difference": 0.0467, "mean_absolute_difference_as_percent_of_the_mean_size": 2.1, "mean_absolute_difference_in_changes_between_members_as_percent_of_their_mean_size": 4.0}, "RPBE against r²SCAN+rVV10": {"on_each_member's_sign": {"agree": 3, "disagree": 0}, "on_each_pair's_order": {"agree": 3, "disagree": 0}, "mean_difference": 0.0533, "mean_absolute_difference_as_percent_of_the_mean_size": 2.4, "mean_absolute_difference_in_changes_between_members_as_percent_of_their_mean_size": 4.0}}}, {"quantity": "the segregation energy from a deep layer to the lowest site in the second outermost layer of the atoms that it replaces, with any cover left in place, in eV", "methods_and_checks": ["Plane-wave PAW DFT on slabs in the DFT code, with no zero-point terms. The structures were relaxed with r²SCAN+rVV10, and any other method is a single point on those. This sort of step missed our check against measurements. Against 6 measured segregation enthalpies on Si(001) and Ge(001), r²SCAN+rVV10 was off by 0.29 eV on average (53% of their mean size), and too low in 4. On the same structures the error was 0.30 eV (53%) in HSE06-D3(BJ), 0.26 eV (47%) in rev-vdW-DF2, 0.28 eV (51%) in RPBE. Of 9 differences over 0.3 eV between those cases, r²SCAN+rVV10 had the right sign in 8, and was off by 0.39 eV (72%) on average. The references are all one laboratory's, from growth that may not have reached equilibrium, and no compound was checked. RPBE has no dispersion term, so can put a state that dispersion binds, as it does a large adsorbed molecule, far too high. The methods' agreement is therefore also counted without it. "], "members": [{"member": "strained by −3.0% in its plane", "r²SCAN+rVV10": 0.35, "HSE06-D3(BJ)": 0.37, "rev-vdW-DF2": 0.38, "RPBE": 0.4, "ωB97M-V": 0.35}, {"member": "none", "r²SCAN+rVV10": 0.34, "HSE06-D3(BJ)": 0.36, "rev-vdW-DF2": 0.37, "RPBE": 0.39}, {"member": "strained by +3.0% in its plane", "r²SCAN+rVV10": 0.33, "HSE06-D3(BJ)": 0.35, "rev-vdW-DF2": 0.34, "RPBE": 0.36}], "agreement": {"margin": 0.03, "all methods but RPBE": {"on_each_member's_sign": {"agree": 3, "disagree": 0}, "on_each_pair's_order": {"agree": 0, "disagree": 0, "too_close_to_tell": 3}}, "all methods": {"on_each_member's_sign": {"agree": 3, "disagree": 0}, "on_each_pair's_order": {"agree": 0, "disagree": 0, "too_close_to_tell": 3}}, "HSE06-D3(BJ) against r²SCAN+rVV10": {"on_each_member's_sign": {"agree": 3, "disagree": 0}, "on_each_pair's_order": {"agree": 0, "disagree": 0, "too_close_to_tell": 3}, "mean_difference": 0.02, "mean_absolute_difference_as_percent_of_the_mean_size": 5.9, "mean_absolute_difference_in_changes_between_members_as_percent_of_their_mean_size": null}, "rev-vdW-DF2 against r²SCAN+rVV10": {"on_each_member's_sign": {"agree": 3, "disagree": 0}, "on_each_pair's_order": {"agree": 0, "disagree": 0, "too_close_to_tell": 3}, "mean_difference": 0.0233, "mean_absolute_difference_as_percent_of_the_mean_size": 6.9, "mean_absolute_difference_in_changes_between_members_as_percent_of_their_mean_size": null}, "RPBE against r²SCAN+rVV10": {"on_each_member's_sign": {"agree": 3, "disagree": 0}, "on_each_pair's_order": {"agree": 0, "disagree": 0, "too_close_to_tell": 3}, "mean_difference": 0.0433, "mean_absolute_difference_as_percent_of_the_mean_size": 12.7, "mean_absolute_difference_in_changes_between_members_as_percent_of_their_mean_size": null}}}]}